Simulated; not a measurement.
{"formula": "Na2SO4", "space_group": "Cmcm", "property": "spin–orbit splittings at the band edges", "method": {"name": "r²SCAN with spin–orbit coupling", "program": "dft", "known_error": "In our tests on 11 semiconductors with no atom heavier than tellurium, r²SCAN's split-off energies were typically 5% under the measured ones (in Carrier and Wei, arXiv:cond-mat/0403409), while its gaps are usually too narrow, and its spin splittings have had only one test against measurement (Sakano et al., arXiv:1205.3005)."}, "notes": ["The bands, and so the gap, were made self-consistent with spin–orbit coupling, with no atom moved.", "The crystal has an inversion, which with time reversal keeps every level twofold, so no band's spins are split.", "Coordinates of k are in the reciprocal axes of the conventional cell.", "The remaining notes are on the crystal's structure and ground state.", "The gap in r²SCAN is typically 20 to 30% too narrow, by our tests."], "values": {"r²SCAN_gap_without_the_coupling_eV": 5.97, "r²SCAN_gap_with_the_coupling_eV": 5.97, "valence_top_at": "zone-boundary point k = (0, 1, 0)", "conduction_bottom_at": "Γ", "valence_spin_splitting_meV": 0, "valence_spin_splitting_coefficient_α_eV_Å": 0, "conduction_spin_splitting_meV": 0, "conduction_spin_splitting_coefficient_α_eV_Å": 0}, "structure": {"cell": {"a": 5.599, "b": 8.876, "c": 6.934}, "sites": [["Na", "4a", 0, 0, 0], ["Na", "4c", 0, 0.3112, 0.25], ["S", "4c", 0, 0.65, 0.25], ["O", "8f", 0, 0.2541, 0.5767], ["O", "8g", 0.216, 0.5517, 0.25]], "relaxed_in": "r²SCAN", "starting_structure": "a measured one from the Crystallography Open Database"}, "ground_state": {"method": "r²SCAN", "program": "dft", "energy_above_hull_meV_per_atom": 0, "magnetic_order": "none"}, "notes_on_the_results": {"notes": ["Without the coupling, neither edge is a threefold level that lies clear of the other bands, so no split-off energy is given."]}, "run_times": {"this_property": ["r²SCAN+SOC single point with band energies (14 atoms, 60 k-points, with a search for the band edges over many further k-points): 11 s on 16 vCPUs (AMD EPYC)."]}}